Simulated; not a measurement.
{"formula": "CaAuSn", "space_group": "Pnma", "property": "Mössbauer parameters", "of": {"nucleus": "197Au"}, "method": {"name": "r²SCAN", "program": "dft", "known_error": "Those of linear gold(I) were 11 to 38% too small, and those of square-planar gold(III) up to 1.9 mm/s off, most of all where the measured one is near zero."}, "notes": ["Spin–orbit coupling is left out, which can move the gradients at and beside Au and Sn. In our tests it moved some heavy elements' by next to nothing, and Bi's in Bi₂Se₃ by over half.", "The line was fitted to shifts from −1.47 to +2.45 mm/s, so one outside that range may be further off."], "caution": "Some of these results are doubtful; see the notes after them.", "structure": {"cell": {"a": 37.133, "b": 4.734, "c": 8.18}, "sites": [["Ca", "4c", 0.0009, 0.25, 0.2164], ["Ca", "4c", 0.0999, 0.25, 0.2911], ["Ca", "4c", 0.1992, 0.25, 0.2098], ["Ca", "4c", 0.2987, 0.25, 0.2883], ["Ca", "4c", 0.3999, 0.25, 0.2079], ["Au", "4c", 0.0552, 0.25, 0.9149], ["Au", "4c", 0.1448, 0.25, 0.9133], ["Au", "4c", 0.2408, 0.25, 0.5843], ["Au", "4c", 0.3398, 0.25, 0.913], ["Au", "4c", 0.4599, 0.25, 0.9139], ["Sn", "4c", 0.041, 0.25, 0.5864], ["Sn", "4c", 0.1598, 0.25, 0.5852], ["Sn", "4c", 0.2605, 0.25, 0.9117], ["Sn", "4c", 0.3602, 0.25, 0.5843], ["Sn", "4c", 0.4403, 0.25, 0.5848]], "relaxed_in": "r²SCAN", "starting_structure": "a measured one from the Crystallography Open Database"}, "values": {"sites": {"Au1": {"isomer_shift_mm_per_s": null, "quadrupole_splitting_mm_per_s": 4.06, "Vzz_1e21_V_per_m2": 38.2, "asymmetry": 0.04, "Vzz_axis": "at 85° to its shortest bond (to Sn)"}, "Au2": {"isomer_shift_mm_per_s": null, "quadrupole_splitting_mm_per_s": 3.99, "Vzz_1e21_V_per_m2": 37.6, "asymmetry": 0.05, "Vzz_axis": "at 85° to its shortest bond (to Sn)"}, "Au3": {"isomer_shift_mm_per_s": null, "quadrupole_splitting_mm_per_s": 1.93, "Vzz_1e21_V_per_m2": 18.2, "asymmetry": 0.11, "Vzz_axis": "along a (towards a neighbouring Sn)"}, "Au4": {"isomer_shift_mm_per_s": null, "quadrupole_splitting_mm_per_s": 1.36, "Vzz_1e21_V_per_m2": 12.7, "asymmetry": 0.13, "Vzz_axis": "along a (towards a neighbouring Sn)"}, "Au5": {"isomer_shift_mm_per_s": null, "quadrupole_splitting_mm_per_s": 1.75, "Vzz_1e21_V_per_m2": 16.4, "asymmetry": 0.15, "Vzz_axis": "along a (towards a neighbouring Sn)"}}}, "ground_state": {"method": "r²SCAN", "program": "dft", "energy_above_hull_meV_per_atom": 0, "magnetic_order": "none"}, "notes_on_the_results": {"notes": ["The parameters are for atoms at rest. Velocities are for the γ ray of 77.3 keV. The splitting has the sign of eQVzz, for the ground level's tabulated quadrupole moment Q of +547 mb (Stone, IAEA, INDC(NDS)-0833, 2021). A site's number counts its element's sites in the structure's order.", "At Au1 the isomer shift comes out as +3.63 mm/s.", "At Au2 the isomer shift comes out as +3.66 mm/s.", "At Au3 the isomer shift comes out as +3.53 mm/s.", "At Au3, a coarser mesh of k-points changes the quadrupole splitting by 0.13 mm/s.", "At Au4 the isomer shift comes out as +3.38 mm/s.", "At Au5 the isomer shift comes out as +3.41 mm/s.", "At Au5, a coarser mesh of k-points changes the quadrupole splitting by 0.09 mm/s.", "By Löwdin's projections in the DFT code, Au1's d orbitals hold 9.67 electrons, and dxy + dx²−y² − (dxz + dyz)/2 − dz² is −0.06, with z along the axis of Vzz; Au2's d orbitals hold 9.67 electrons, and dxy + dx²−y² − (dxz + dyz)/2 − dz² is −0.06, with z along the axis of Vzz; Au3's d orbitals hold 9.63 electrons, and dxy + dx²−y² − (dxz + dyz)/2 − dz² is −0.03, with z along the axis of Vzz. These counts move charge from anions to cations, so they compare only between sites with like neighbours, and to about 0.03 electron. A positive imbalance makes Vzz more positive, but uneven p orbitals, which aren't counted, often outweigh it.", "The isomer shift is against a source in Pt, from the density at the nucleus by a straight line that is fitted to the measured shifts of 12 sites. It misses those by nearly a fifth of their range, so the shift isn't given as a value."]}, "run_times": {"this_property": ["r²SCAN single point with electric field gradients (60 atoms, 80 k-points): 97 s on 16 vCPUs (Intel Xeon).", "r²SCAN single point with electric field gradients on a coarser k-mesh as a check (60 atoms, 40 k-points): 2.2 min on 16 vCPUs (Intel Xeon).", "r²SCAN single point (60 atoms, 64 k-points): 6.2 min on 16 vCPUs (Intel Xeon).", "Together these used 2.7 vCPU-hours."]}}